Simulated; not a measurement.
{"formula": "La3FeIn3Ge2", "space_group": "P-62m", "property": "magnetic moments under pressure", "method": {"name": "r²SCAN, from cells of slightly less and more volume with the shape and atoms relaxed, at 0 K", "program": "dft", "known_error": "In our tests of r²SCAN on three strongly magnetic metals, the net moment's fall with pressure was within 12% of the measured one in two of them, but three times too small in YFe₂, and in 29 crystals whose d ln m/d ln V was 1 or more, another meta-GGA found no magnetic order in half, and typically differed by a factor of two in the rest."}, "notes": ["The remaining notes are on the crystal's structure and ground state.", "r²SCAN puts the magnetic metals Cr, Fe and Co too low in energy beside many of their compounds, so one that has been made can seem unstable, most of all where that element is among its competing phases.", "r²SCAN can give a metal moments that are too large, or that the real one lacks, and can choose the wrong order."], "caution": "The crystal's structure or ground state is in some doubt; see the notes after the results.", "structure": {"cell": {"a": 7.591, "c": 4.469}, "sites": [["La", "3f", 0.4045, 0, 0], ["Fe", "1a", 0, 0, 0], ["In", "3g", 0.765, 0, 0.5], ["Ge", "2d", "1/3", "2/3", 0.5]], "relaxed_in": "r²SCAN", "starting_structure": "a calculated one from the Alexandria database"}, "values": {"log_moment_slope_with_log_volume": 0.67, "hydrostatic_bulk_modulus_GPa": 66.5}, "ground_state": {"method": "r²SCAN", "program": "dft", "energy_above_hull_meV_per_atom": 66, "magnetic_order": "antiferromagnetic"}, "notes_on_the_results": {"notes": ["With 2% less and more volume (steps of 0.02 in ln V), and the shape and atoms relaxed, in the same magnetic order, the pressure changes by +1.39 and −1.27 GPa, which is a bulk modulus of 66.5 GPa. Each 1% of volume changes a by 0.38% and c by 0.24%.", "The integral of the spin density's size, which is 0.39 μB per atom, changes by −1.40% when squeezed and by +1.30% when stretched, so d ln m/d ln V is 0.67.", "The remaining notes are on the crystal's structure and ground state.", "In its magnetic order, a distortion shifts atoms by up to 0.02 Å, which is averaged out in the structure that is given."]}, "run_times": {"this_property": ["r²SCAN relaxation in a fixed cell, 6 runs (18 atoms, 240 k-points, spin-polarised): from 59 s (2 steps) to 4.1 min (4 steps) on 16 vCPUs, summing to 15 min."]}}